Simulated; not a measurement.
{"series": "Core levels after a step on several surfaces: first In(NMe₂)₃ monomer binds at X–H and loses NMe₂ as HNMe₂; and in this step H₂O replaces the grafted group's NMe₂ with OH, releasing HNMe₂", "what_changes": "the surface", "about": "These values are gathered from the members' own records, and the series may have further members that aren't given here. A pair of members is compared in the methods that have both. The methods disagree on it if two put it in opposite orders, each by more than any stated margin, and it's otherwise too close to tell if one is within that margin. Signs are counted likewise. A percentage is null where the mean size is within the margin. Agreement between methods doesn't show that they're right.", "quantities": [{"quantity": "In 3d5/2 binding energy from the clean face's vacuum level, in eV", "methods_and_checks": ["Plane-wave PAW DFT in VASP 6.6.1, as the difference of total energies with and without a core hole, corrected on a surface for the hole's periodic images. Each functional takes the same structure, which r²SCAN+rVV10 in our DFT code relaxed, mostly from a learned potential's proposal. Each element's binding energies are tied to one measured line, so the functionals' agreement on their size shows little, and it's their changes between members that test them. The runs have a frozen core, and on our test molecules r²SCAN's 2p shifts of Al, Si, P and S were on average 6 to 7% larger than all-electron PySCF's, by up to 0.6 eV, and some metals' were off by as large a share or more. A small shift whose initial- and final-state parts nearly cancel can be off by a larger one. A member with unlike atoms of an element gives the sort that its note names. Unless the quantity names an element, that atom can be of another element from one member to the next, as the one that binds comes first. Outside metals each face has its own zero, its vacuum level, so a change of binding energy between faces includes that of their potentials, and spectra wouldn't show it as it stands. Members can differ in their site and coverage, and their own records have the known errors."], "members": [{"member": "amorphous InGaZnO₄ with 6.9 OH per nm²", "note": "3d5/2 of In in C2H7InNO, bonded to O and N, and to 2 O of the surface; its sort is unchecked against measurements", "r²SCAN": 449.89, "HSE06": 450.02, "PBEsol": 449.74}, {"member": "hydroxylated wurtzite ZnO(0001), with 5.6 bridging OH per nm²", "note": "3d5/2 of In in C2H7InNO, bonded to O and N, and to 2 O of the surface; its own record has a doubt; its sort is unchecked against measurements", "r²SCAN": 447.43, "HSE06": 447.48, "PBEsol": 447.41}], "agreement": {"margin": 0.1, "all methods": {"on_each_member's_sign": {"agree": 2, "disagree": 0}, "on_each_pair's_order": {"agree": 1, "disagree": 0}}, "HSE06 against r²SCAN": {"on_each_member's_sign": {"agree": 2, "disagree": 0}, "on_each_pair's_order": {"agree": 1, "disagree": 0}, "mean_difference": 0.09, "mean_absolute_difference_as_percent_of_the_mean_size": 0.0, "mean_absolute_difference_in_changes_between_members_as_percent_of_their_mean_size": 3.3}, "PBEsol against r²SCAN": {"on_each_member's_sign": {"agree": 2, "disagree": 0}, "on_each_pair's_order": {"agree": 1, "disagree": 0}, "mean_difference": -0.085, "mean_absolute_difference_as_percent_of_the_mean_size": 0.0, "mean_absolute_difference_in_changes_between_members_as_percent_of_their_mean_size": 5.3}}}, {"quantity": "N 1s binding energy from the clean face's vacuum level, in eV", "methods_and_checks": ["Plane-wave PAW DFT in VASP 6.6.1, as the difference of total energies with and without a core hole, corrected on a surface for the hole's periodic images. Each functional takes the same structure, which r²SCAN+rVV10 in our DFT code relaxed, mostly from a learned potential's proposal. Each element's binding energies are tied to one measured line, so the functionals' agreement on their size shows little, and it's their changes between members that test them. The runs have a frozen core, and on our test molecules r²SCAN's 2p shifts of Al, Si, P and S were on average 6 to 7% larger than all-electron PySCF's, by up to 0.6 eV, and some metals' were off by as large a share or more. A small shift whose initial- and final-state parts nearly cancel can be off by a larger one. A member with unlike atoms of an element gives the sort that its note names. Unless the quantity names an element, that atom can be of another element from one member to the next, as the one that binds comes first. Outside metals each face has its own zero, its vacuum level, so a change of binding energy between faces includes that of their potentials, and spectra wouldn't show it as it stands. Members can differ in their site and coverage, and their own records have the known errors."], "members": [{"member": "amorphous InGaZnO₄ with 6.9 OH per nm²", "note": "1s of N in C2H7InNO, bonded to 2 C and In, and to Ga of the surface; its sort is unchecked against measurements", "r²SCAN": 403.77, "HSE06": 403.91, "PBEsol": 403.91}, {"member": "hydroxylated wurtzite ZnO(0001), with 5.6 bridging OH per nm²", "note": "1s of N in C2H7InNO, bonded to 2 C and In, and to Zn of the surface; its own record has a doubt; its sort is unchecked against measurements", "r²SCAN": 401.6, "HSE06": 401.65, "PBEsol": 401.79}], "agreement": {"margin": 0.1, "all methods": {"on_each_member's_sign": {"agree": 2, "disagree": 0}, "on_each_pair's_order": {"agree": 1, "disagree": 0}}, "HSE06 against r²SCAN": {"on_each_member's_sign": {"agree": 2, "disagree": 0}, "on_each_pair's_order": {"agree": 1, "disagree": 0}, "mean_difference": 0.095, "mean_absolute_difference_as_percent_of_the_mean_size": 0.0, "mean_absolute_difference_in_changes_between_members_as_percent_of_their_mean_size": 4.1}, "PBEsol against r²SCAN": {"on_each_member's_sign": {"agree": 2, "disagree": 0}, "on_each_pair's_order": {"agree": 1, "disagree": 0}, "mean_difference": 0.165, "mean_absolute_difference_as_percent_of_the_mean_size": 0.0, "mean_absolute_difference_in_changes_between_members_as_percent_of_their_mean_size": 2.3}}}, {"quantity": "O 1s binding energy from the clean face's vacuum level, in eV", "methods_and_checks": ["Plane-wave PAW DFT in VASP 6.6.1, as the difference of total energies with and without a core hole, corrected on a surface for the hole's periodic images. Each functional takes the same structure, which r²SCAN+rVV10 in our DFT code relaxed, mostly from a learned potential's proposal. Each element's binding energies are tied to one measured line, so the functionals' agreement on their size shows little, and it's their changes between members that test them. The runs have a frozen core, and on our test molecules r²SCAN's 2p shifts of Al, Si, P and S were on average 6 to 7% larger than all-electron PySCF's, by up to 0.6 eV, and some metals' were off by as large a share or more. A small shift whose initial- and final-state parts nearly cancel can be off by a larger one. A member with unlike atoms of an element gives the sort that its note names. Unless the quantity names an element, that atom can be of another element from one member to the next, as the one that binds comes first. Outside metals each face has its own zero, its vacuum level, so a change of binding energy between faces includes that of their potentials, and spectra wouldn't show it as it stands. Members can differ in their site and coverage, and their own records have the known errors."], "members": [{"member": "amorphous InGaZnO₄ with 6.9 OH per nm²", "note": "1s of O in C2H7InNO, bonded to H and In; its sort is unchecked against measurements", "r²SCAN": 536.3, "HSE06": 536.34, "PBEsol": 536.27}, {"member": "hydroxylated wurtzite ZnO(0001), with 5.6 bridging OH per nm²", "note": "1s of O in C2H7InNO, bonded to H and In; its own record has a doubt; its sort is unchecked against measurements", "r²SCAN": 534.1, "HSE06": 534.08, "PBEsol": 534.17}], "agreement": {"margin": 0.1, "all methods": {"on_each_member's_sign": {"agree": 2, "disagree": 0}, "on_each_pair's_order": {"agree": 1, "disagree": 0}}, "HSE06 against r²SCAN": {"on_each_member's_sign": {"agree": 2, "disagree": 0}, "on_each_pair's_order": {"agree": 1, "disagree": 0}, "mean_difference": 0.01, "mean_absolute_difference_as_percent_of_the_mean_size": 0.0, "mean_absolute_difference_in_changes_between_members_as_percent_of_their_mean_size": 2.7}, "PBEsol against r²SCAN": {"on_each_member's_sign": {"agree": 2, "disagree": 0}, "on_each_pair's_order": {"agree": 1, "disagree": 0}, "mean_difference": 0.02, "mean_absolute_difference_as_percent_of_the_mean_size": 0.0, "mean_absolute_difference_in_changes_between_members_as_percent_of_their_mean_size": 4.5}}}, {"quantity": "C 1s binding energy from the clean face's vacuum level, in eV", "methods_and_checks": ["Plane-wave PAW DFT in VASP 6.6.1, as the difference of total energies with and without a core hole, corrected on a surface for the hole's periodic images. Each functional takes the same structure, which r²SCAN+rVV10 in our DFT code relaxed, mostly from a learned potential's proposal. Each element's binding energies are tied to one measured line, so the functionals' agreement on their size shows little, and it's their changes between members that test them. The runs have a frozen core, and on our test molecules r²SCAN's 2p shifts of Al, Si, P and S were on average 6 to 7% larger than all-electron PySCF's, by up to 0.6 eV, and some metals' were off by as large a share or more. A small shift whose initial- and final-state parts nearly cancel can be off by a larger one. A member with unlike atoms of an element gives the sort that its note names. Unless the quantity names an element, that atom can be of another element from one member to the next, as the one that binds comes first. Outside metals each face has its own zero, its vacuum level, so a change of binding energy between faces includes that of their potentials, and spectra wouldn't show it as it stands. Members can differ in their site and coverage, and their own records have the known errors."], "members": [{"member": "amorphous InGaZnO₄ with 6.9 OH per nm²", "note": "1s of C in C2H7InNO, bonded to 3 H and N; its sort is unchecked against measurements", "r²SCAN": 290.75, "HSE06": 290.83, "PBEsol": 290.67}, {"member": "hydroxylated wurtzite ZnO(0001), with 5.6 bridging OH per nm²", "note": "1s of C in C2H7InNO, bonded to 3 H and N; its own record has a doubt; its sort is unchecked against measurements", "r²SCAN": 288.83, "HSE06": 288.88, "PBEsol": 288.77}], "agreement": {"margin": 0.1, "all methods": {"on_each_member's_sign": {"agree": 2, "disagree": 0}, "on_each_pair's_order": {"agree": 1, "disagree": 0}}, "HSE06 against r²SCAN": {"on_each_member's_sign": {"agree": 2, "disagree": 0}, "on_each_pair's_order": {"agree": 1, "disagree": 0}, "mean_difference": 0.065, "mean_absolute_difference_as_percent_of_the_mean_size": 0.0, "mean_absolute_difference_in_changes_between_members_as_percent_of_their_mean_size": 1.6}, "PBEsol against r²SCAN": {"on_each_member's_sign": {"agree": 2, "disagree": 0}, "on_each_pair's_order": {"agree": 1, "disagree": 0}, "mean_difference": -0.07, "mean_absolute_difference_as_percent_of_the_mean_size": 0.0, "mean_absolute_difference_in_changes_between_members_as_percent_of_their_mean_size": 1.0}}}, {"quantity": "shift from the substrate's own line, of a surface atom that the species has changed, in eV", "methods_and_checks": ["Plane-wave PAW DFT in VASP 6.6.1, as the difference of total energies with and without a core hole, corrected on a surface for the hole's periodic images. Each functional takes the same structure, which r²SCAN+rVV10 in our DFT code relaxed, mostly from a learned potential's proposal. Each element's binding energies are tied to one measured line, so the functionals' agreement on their size shows little, and it's their changes between members that test them. The runs have a frozen core, and on our test molecules r²SCAN's 2p shifts of Al, Si, P and S were on average 6 to 7% larger than all-electron PySCF's, by up to 0.6 eV, and some metals' were off by as large a share or more. A small shift whose initial- and final-state parts nearly cancel can be off by a larger one. A member with unlike atoms of an element gives the sort that its note names. Unless the quantity names an element, that atom can be of another element from one member to the next, as the one that binds comes first. Outside metals each face has its own zero, its vacuum level, so a change of binding energy between faces includes that of their potentials, and spectra wouldn't show it as it stands. Members can differ in their site and coverage, and their own records have the known errors."], "members": [{"member": "amorphous InGaZnO₄ with 6.9 OH per nm²", "note": "1s of surface O bonded to Ga, and to In of the species; its sort is unchecked against measurements", "r²SCAN": 0.02, "HSE06": 0.05, "PBEsol": 0.05}, {"member": "hydroxylated wurtzite ZnO(0001), with 5.6 bridging OH per nm²", "note": "1s of surface O bonded to Zn, and to In of the species; its own record has a doubt; its sort is unchecked against measurements. Its polar slab has a field that, by a PBEsol test of one ending, lowers the top's lines against the substrate's own by roughly 0.2 eV, which can be most of a shift.", "r²SCAN": -1.3, "HSE06": -1.25, "PBEsol": -1.3}], "agreement": {"margin": 0.1, "all methods": {"on_each_member's_sign": {"agree": 1, "disagree": 0, "too_close_to_tell": 1}, "on_each_pair's_order": {"agree": 1, "disagree": 0}}, "HSE06 against r²SCAN": {"on_each_member's_sign": {"agree": 1, "disagree": 0, "too_close_to_tell": 1}, "on_each_pair's_order": {"agree": 1, "disagree": 0}, "mean_difference": 0.04, "mean_absolute_difference_as_percent_of_the_mean_size": 6.1, "mean_absolute_difference_in_changes_between_members_as_percent_of_their_mean_size": 1.5}, "PBEsol against r²SCAN": {"on_each_member's_sign": {"agree": 1, "disagree": 0, "too_close_to_tell": 1}, "on_each_pair's_order": {"agree": 1, "disagree": 0}, "mean_difference": 0.015, "mean_absolute_difference_as_percent_of_the_mean_size": 2.3, "mean_absolute_difference_in_changes_between_members_as_percent_of_their_mean_size": 2.3}}}]}